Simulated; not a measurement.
{"formula": "BaPdInSn2", "space_group": "I4mm", "property": "relaxed structure and formation energy", "method": {"name": "r²SCAN", "program": "dft", "known_error": "On alloys and other crystals with few anions or none in our tests, it missed measured formation enthalpies by 0.05 eV per atom and volumes by 1.5% on average. Its competing phases and elements may have used one too. Put on one zero, their energies agreed within 0.13 meV per atom in nine of ten, but about one magnetic run in fifty ended in another state."}, "notes": ["A learned potential took the relaxation's first steps, and DFT finished it. No distortion of lower symmetry was looked for, except any that an order of spins or orbitals brings, so the crystal may be unstable against one.", "The values with spin–orbit coupling rest on a further run, with no atom moved. All the others leave it out.", "The hull is built from a list of measured and predicted phases of these elements, in the same method. Most of those were relaxed by a learned potential and then loosely by DFT, which in a few left the potential's cell as it was.", "In our tests the cohesive energies of 22 transition metals missed by 0.4 eV per atom on average, and a compound carries its elements' errors in proportion.", "The states at the Fermi level are averaged over about 0.1 eV.", "Our list of phases has no other structure of this formula, so none was compared.", "r²SCAN puts grey tin, the reference for Sn, about 0.1 eV per atom too far below white tin, the metal (against the real difference in Mehl et al., arXiv:2010.07168). So a metal's formation energy can be about 0.1 eV too high for each Sn atom, as our fit to measured intermetallics also finds, with a wide scatter. That changes its energy above the hull only where elemental Sn is a competing phase."], "structure": {"cell": {"a": 4.901, "c": 11.351}, "sites": [["Ba", "2a", 0, 0, 0], ["Pd", "2a", 0, 0, 0.3531], ["In", "2a", 0, 0, 0.5892], ["Sn", "4b", 0, 0.5, 0.2527]], "relaxed_in": "r²SCAN", "before_relaxation": {"source": "a calculated one from the Open Quantum Materials Database", "space_group": "I4mm", "cell": {"a": 4.935, "c": 11.407}, "sites": [["Ba", "2a", 0, 0, 0], ["Pd", "2a", 0, 0, 0.3517], ["In", "2a", 0, 0, 0.5881], ["Sn", "4b", 0, 0.5, 0.252]]}}, "values": {"formation_energy_eV_per_atom": -0.664, "energy_above_hull_meV_per_atom": 9, "cohesive_energy_eV_per_atom": 3.68, "band_gap_eV": 0.0, "states_at_fermi_level_per_eV_per_atom": 0.32, "unenhanced_sommerfeld_coefficient_mJ_per_K2_per_mol_of_atoms": 0.76, "density_g_per_cm3": 7.26, "volume_Å3_per_atom": 27.26, "magnetic_order": "none", "formation_energy_with_spin_orbit_eV_per_atom": -0.664, "band_gap_with_spin_orbit_eV": 0.0, "states_at_fermi_level_with_spin_orbit_per_eV_per_atom": 0.33, "dimensions_of_bonding": 3, "is_polar": true, "nearest_neighbours_Å": {"Pd–In": 2.68, "Pd–Sn": 2.7, "Ba–In": 3.61}, "neighbours": {"Ba": "4 In at 3.61 Å, 8 Sn (4 at 3.73 and 4 at 3.77 Å) and 4 Pd at 3.85 Å", "Pd": "1 In at 2.68 Å, 4 Sn at 2.70 Å and 4 Ba at 3.85 Å", "In": "1 Pd at 2.68 Å, 4 Sn at 3.07 Å and 4 Ba at 3.61 Å", "Sn": "2 Pd at 2.70 Å (130° apart), 2 In at 3.07 Å, 4 Sn at 3.47 Å and 4 Ba (2 at 3.73 and 2 at 3.77 Å) [distorted cuboctahedron]"}, "lowest_mixture_of_other_formulas": [{"formula": "BaPdSn3", "space_group": "I4mm", "share_of_atoms": 0.5, "formation_energy_eV_per_atom": -0.674, "structure_is_from": "the Materials Project"}, {"formula": "BaPdIn2Sn", "space_group": "I4mm", "share_of_atoms": 0.5, "formation_energy_eV_per_atom": -0.671, "structure_is_from": "OQMD"}], "energy_above_that_mixture_meV_per_atom": 9}, "notes_on_the_results": {"notes": ["The formation energy is relative to bcc Ba, fcc Pd (ferromagnetic in r²SCAN, unlike the real metal; the moments lower that metal by about 10 meV per Pd atom), tetragonal In and grey Sn.", "No moments survive from a start with parallel spins."]}, "run_times": {"relaxation_and_ground_state": ["The learned potential PET-MAD, first guess at the structure, which DFT may not use (5 atoms): 14 s on 4 vCPUs (AMD EPYC).", "r²SCAN single point, 4 runs (5 atoms): from 7 s (245 k-points, light settings) to 15 s (600 k-points) on 4 vCPUs (AMD EPYC), summing to 40 s.", "r²SCAN relaxation, 2 runs (5 atoms): 15 s (288 k-points, 4 steps) and 23 s (600 k-points, 5 steps) on 4 vCPUs (AMD EPYC).", "r²SCAN single point with band energies (5 atoms, 400 k-points, bands at 153 k-points): 26 s on 4 vCPUs (AMD EPYC).", "r²SCAN single point with density of states (5 atoms, 147 k-points, 1,176-point k-mesh for the density of states): 22 s on 4 vCPUs (AMD EPYC).", "r²SCAN+SOC single point with density of states (5 atoms, 147 k-points, 1,176-point k-mesh for the density of states): 30 s on 16 vCPUs (AMD EPYC).", "Together these used 17 vCPU-minutes."]}}